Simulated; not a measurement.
{"formula": "Ca6ZnIn", "space_group": "I4/mmm", "property": "relaxed structure and formation energy", "method": {"name": "r²SCAN", "program": "dft", "known_error": "On alloys and other crystals with few anions or none in our tests, it missed measured formation enthalpies by 0.05 eV per atom and volumes by 1.5% on average. Its competing phases and elements may have used any of our builds. Put on one zero, their energies agreed within 0.13 meV per atom in nine of ten, but about one magnetic run in fifty ended in another state."}, "notes": ["A learned potential took the relaxation's first steps, and DFT finished it. No distortion of lower symmetry was looked for, except any that an order of spins or orbitals brings, so the crystal may be unstable against one.", "The hull is built from a list of measured and predicted phases of these elements, in the same method. Most of those were relaxed by a learned potential and then loosely by DFT, which in a few left the potential's cell as it was.", "The states at the Fermi level are averaged over about 0.1 eV.", "A label such as Ca1 counts that element's sites, in the structure's order.", "The formation energy is relative to fcc Ca, hcp Zn and tetragonal In.", "Our list of phases has no other structure of this formula, so none was compared."], "structure": {"cell": {"a": 5.418, "c": 18.905}, "sites": [["Ca", "4e", 0, 0, 0.2509], ["Ca", "8g", 0, 0.5, 0.0952], ["Zn", "2a", 0, 0, 0], ["In", "2b", 0, 0, 0.5]], "relaxed_in": "r²SCAN", "before_relaxation": {"source": "a calculated one from the Alexandria database", "space_group": "I4/mmm", "cell": {"a": 5.434, "c": 18.701}, "sites": [["Ca", "4e", 0, 0, 0.2513], ["Ca", "8g", 0, 0.5, 0.0971], ["Zn", "2a", 0, 0, 0], ["In", "2b", 0, 0, 0.5]]}}, "values": {"formation_energy_eV_per_atom": -0.213, "energy_above_hull_meV_per_atom": 44, "cohesive_energy_eV_per_atom": 2.26, "band_gap_eV": 0.0, "states_at_fermi_level_per_eV_per_atom": 0.65, "unenhanced_sommerfeld_coefficient_mJ_per_K2_per_mol_of_atoms": 1.53, "density_g_per_cm3": 2.52, "volume_Å3_per_atom": 34.69, "magnetic_order": "none", "dimensions_of_bonding": 3, "is_polar": false, "nearest_neighbours_Å": {"Ca–In": 3.25, "Ca–Zn": 3.25, "Ca–Ca": 3.6}, "neighbours": {"Ca1": "12 Ca (4 at 3.83, 4 at 3.98 and 4 at 4.00 Å) [cuboctahedron]", "Ca2": "2 Zn at 3.25 Å, 2 In at 3.25 Å and 9 Ca at 3.60 to 4.00 Å", "Zn": "8 Ca at 3.25 Å [cube]", "In": "8 Ca at 3.25 Å [cube]"}, "shortest_distances_of_other_pairs_Å": {"Zn–In": 3.83}, "lowest_mixture_of_other_formulas": [{"formula": "Ca8In3", "space_group": "P-1", "share_of_atoms": 0.458, "formation_energy_eV_per_atom": -0.423, "structure_is_from": "the Materials Project"}, {"formula": "Ca2Zn", "space_group": "I4/mmm", "share_of_atoms": 0.375, "formation_energy_eV_per_atom": -0.171, "structure_is_by_analogy": true}, {"formula": "Ca", "share_of_atoms": 0.167}], "energy_above_that_mixture_meV_per_atom": 44}, "notes_on_the_results": {"notes": ["No lower state came from starting with parallel or opposed spins. The first, coarse run had moments, which died in the relaxation."]}, "run_times": {"relaxation_and_ground_state": ["The learned potential PET-MAD, first guess at the structure, which DFT may not use (8 atoms): 12 s on 4 vCPUs (AMD EPYC).", "r²SCAN single point, 7 runs: from 8 s (8 atoms, 147 k-points, light settings) to 69 s (8 atoms, 147 k-points, spin-polarised, light settings) on 4 vCPUs (AMD EPYC), summing to 2.9 min.", "r²SCAN single point (16 atoms, 64 k-points, spin-polarised, light settings): 22 s on 16 vCPUs (AMD EPYC).", "r²SCAN relaxation, 3 runs (8 atoms, 5 steps): from 15 s (392 k-points) to 23 s (147 k-points, spin-polarised) on 16 vCPUs (AMD EPYC), summing to 58 s.", "r²SCAN single point with band energies (8 atoms, 200 k-points, bands at 87 k-points): 11 s on 16 vCPUs (AMD EPYC).", "Together these used 37 vCPU-minutes."]}}